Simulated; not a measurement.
{"formula": "MnTeO3", "space_group": "Pnma", "property": "band gap and magnetic moments under pressure", "method": {"name": "r²SCAN+U (U = 1.7 eV on Mn), from cells of slightly less and more volume with the shape and atoms relaxed, at 0 K", "program": "dft", "known_error": "In our tests of r²SCAN on nine mostly stiff crystals without moments, the gap's dE/d ln V was on average 1.0 eV from the measured one and its dE/dP 7 meV per GPa, though a soft crystal's error per GPa can be many times that, and those tests say nothing of a magnet's slopes."}, "notes": ["The slopes leave out spin–orbit coupling, which can change them.", "The remaining notes are on the crystal's structure and ground state.", "In our tests on oxides of divalent Mn or Ni, the gap in r²SCAN with a U was mostly too narrow, by up to 1.8 eV.", "r²SCAN+U can choose the wrong magnetic order, or give one to a crystal that really has none."], "caution": "The crystal's structure or ground state is in some doubt; see the notes after the results.", "values": {"gap_slope_with_pressure_meV_per_GPa": -30.2, "gap_slope_with_log_volume_eV": 2.58, "least_direct_gap_slope_with_log_volume_eV": 2.41, "log_moment_slope_with_log_volume": 0.09, "hydrostatic_bulk_modulus_GPa": 85.4}, "structure": {"cell": {"a": 6.166, "b": 7.805, "c": 5.461}, "sites": [["Mn", "4a", 0, 0, 0], ["Te", "4c", 0.0051, 0.25, 0.4862], ["O", "4c", 0.4387, 0.25, 0.6748], ["O", "8d", 0.1793, 0.5711, 0.634]], "relaxed_in": "r²SCAN+U (U = 1.7 eV on Mn)", "starting_structure": "a calculated one from the Materials Cloud three-dimensional crystals database, as copied in the data set Massive Atomic Diversity"}, "ground_state": {"method": "r²SCAN+U", "program": "dft", "energy_above_hull_meV_per_atom": 38, "band_gap_eV": 3.14, "band_gap_with_spin_orbit_eV": 3.1, "magnetic_order": "antiferromagnetic"}, "notes_on_the_results": {"notes": ["With 2% less and more volume (steps of 0.02 in ln V), and the shape and atoms relaxed, in the same magnetic order, the pressure changes by +1.81 and −1.61 GPa, which is a bulk modulus of 85.4 GPa. Each 1% of volume changes a by 0.31%, b by 0.45% and c by 0.25%.", "The r²SCAN+U gap changes by −56 meV when squeezed and by +47 meV when stretched, so dE/d ln V is 2.58 eV and dE/dP is −30.2 meV per GPa.", "The least direct gap changes by −52 meV when squeezed and by +44 meV when stretched, so its dE/d ln V is 2.41 eV and its dE/dP is −28.2 meV per GPa.", "The integral of the spin density's size, which is 0.97 μB per atom, changes by −0.19% when squeezed and by +0.18% when stretched, so d ln m/d ln V is 0.09.", "The remaining notes are on the crystal's structure and ground state.", "Learned potentials relaxed some other structures of this formula and put them higher, and DFT didn't calculate them, so one may still be lower."]}, "run_times": {"this_property": ["r²SCAN+U relaxation in a fixed cell, 6 runs (20 atoms, 144 k-points, spin-polarised): from 24 s (2 steps) to 60 s (5 steps) on 16 vCPUs (AMD EPYC), summing to 4.5 min.", "r²SCAN+U single point with band energies, 3 runs (20 atoms, 144 k-points, bands at 62 k-points, spin-polarised): 23 to 36 s each on 16 vCPUs (AMD EPYC), summing to 86 s.", "Together these used 95 vCPU-minutes."]}}